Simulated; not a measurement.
{"formula": "Mg2Co2Ga", "space_group": "P4/mbm", "property": "magnetocrystalline anisotropy and orbital moments", "method": {"name": "r²SCAN with spin–orbit coupling, in the projected form, by second variation, summed by tetrahedra, without the spins' canting", "program": "dft", "known_error": "On 20 ferromagnetic metals in our tests, given their measured structures and orders, it had the measured easy direction for 16 and the anisotropy constant within a factor of two for 10, but another order can reverse its sign. r²SCAN has no unique form for spins that can tilt. On 60 random magnets with small cells, in the DFT code but with smearing, older PAW data and coarser k-meshes, the spin–orbit part in its multicollinear form, which we trust less, differed from the projected form's by a median of 21%, and had the other sign for 6."}, "notes": ["The anisotropy is for 0 K, and includes the dipolar energy. We haven't tested the orbital moments against measurements.", "The remaining notes are on the crystal's structure and ground state.", "r²SCAN puts the magnetic metals Cr, Fe and Co too low in energy beside many of their compounds, so one that has been made can seem unstable, most of all where that element is among its competing phases.", "r²SCAN can give a metal moments that are too large, or that the real one lacks, and can choose the wrong order."], "values": {"anisotropy_constant_MJ_per_m3": 0.16, "anisotropy_energy_meV_per_magnetic_atom": 0.038, "easy_axis": "c", "direction_is_clear_of_the_k_point_error": true, "orbital_moments_μB": {"spins along c": {"Co": 0.061}, "spins along a": {"Co": 0.063}}}, "structure": {"cell": {"a": 6.017, "c": 4.173}, "sites": [["Mg", "4g", 0.1702, 0.6702, 0], ["Co", "4h", 0.3698, 0.8698, 0.5], ["Ga", "2b", 0, 0, 0.5]], "relaxed_in": "r²SCAN", "starting_structure": "a calculated one from the Open Quantum Materials Database"}, "ground_state": {"method": "r²SCAN", "program": "dft", "energy_above_hull_meV_per_atom": 77, "magnetic_order": "antiferromagnetic"}, "notes_on_the_results": {"notes": ["In the calculated order, spins are parallel out to 2.22 Å, and opposed in all of the Co–Co pairs at 3.34 Å and in all at 4.17 Å. The real crystal's pattern can be another.", "Spin–orbit coupling is added to the collinear state by second variation. In r²SCAN the spin moments within atomic spheres are Co ±1.42 μB.", "The easy axis is c. Spins at right angles to it, along a, cost 0.0378 meV per magnetic atom more, so K = 0.160 MJ/m³, to within about 0.001 from the k-points and how they are summed.", "In meV per magnetic atom, the energy along a less that along c is made of +0.043 from spin–orbit coupling in second variation with smearing, +0.000 from removing the smearing and −0.005 from the dipolar fields between the atoms (without a sample's shape). Half the change in each element's spin–orbit energy is Mg −0.002, Co +0.016, Ga +0.030. That splits what two elements cause together equally between them, and would add up to the first part if second order were exact.", "Orbital moments are means over a site's atoms, projected on orthogonalised (Löwdin) atomic orbitals, in second variation, and positive where parallel to the atom's spin.", "The dipolar part is summed over the spin density of the run without spin–orbit coupling. It leaves out each atom's field on itself, taking an atom to be all the points that lie nearest to it. With touching spheres as the atoms, it would be −0.009 meV per magnetic atom, in place of −0.005.", "In its projected form, r²SCAN sees the spin density only along the direction that is being tested, so a tilt of the spins away from that direction has no exchange field. Symmetry lets the spins cant when they lie along some of these directions. The projected form leaves out the energy of that canting, which can exceed the whole anisotropy, and reverse its sign.", "The finest k-mesh has 1,440 points. The directions' energies are summed on it by tetrahedra, which have no smearing but converge more slowly with the k-mesh. The density, the spin and orbital moments and the elements' shares have a Gaussian smearing of 0.1 eV. The PAW data and the cutoff, of 561 eV, are the defaults of the DFT code."]}, "run_times": {"this_property": ["r²SCAN single point (20 atoms, 180 k-points, spin-polarised): 41 s on 8 vCPUs (Intel Xeon).", "NumPy and SciPy, dipolar sum over the spin density: 10 s on 8 vCPUs (Intel Xeon).", "r²SCAN single point with force-theorem magnetic anisotropy, continued from the converged state (20 atoms, 180 k-points, 1,440-point k-mesh for the non-self-consistent bands, spin-polarised): 9.5 min on 8 vCPUs (Intel Xeon).", "Together these used 83 vCPU-minutes."]}}